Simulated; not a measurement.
{"step": "SiH4* → SiH3* + H*", "face": "tetragonal MoSi₂(112)", "about": "Part of a network of reactions for the thermal atomic layer deposition of MoSi2 on itself. The slab was cut from the crystal at rev-vdW-DF2's lattice (a = 3.215, c = 7.867 Å), and is 8.3 Å thick, with its lowest 57% of atoms held and Si outermost. In rev-vdW-DF2 it had the lowest surface energy of 19 endings of 9 low-index faces that aren't polar, each in its smallest cell, at chemical potentials midway between those of the film's equilibria with its two neighbouring solids. In rev-vdW-DF2's tests of this slab with Cl, CO and an adatom, a finer k-mesh than the energies' moved an energy of adsorption by up to 0.02 eV (1.8%), a wider cell (where the site was the same) by 0.03 eV (2.3%), and more held layers by 0.09 eV (7.4%), where the percentages are of those energies' mean size. Its outer atoms shift off their symmetric places, in patterns that lie within 0.02 eV a cell of one another. The film is taken to be this form of the crystal, though it may grow in another, or be amorphous.", "method": "Plane-wave PAW DFT in our DFT code. rev-vdW-DF2 made the structures and vibrations, from starts that learned potentials proposed, and r²SCAN+rVV10, optB88-vdW and RPBE are single points on those structures. optB88-vdW is close kin to rev-vdW-DF2, so their agreement shows little, and RPBE has no dispersion, so it binds large fragments too weakly. A star marks what is adsorbed. Each fragment is alone in its cell on a clean face, where a film that grows is crowded and rough. Energies are electronic, with no zero-point energy unless they say so. The slab is Mo24Si60, with its lowest 48 atoms held, in a cell of 1.24 nm² by 25 Å, with a dipole correction. Its k-mesh is 2×2 shifted for structures and 3×3 for energies, which are extrapolated from a Gaussian smearing of 0.2 eV. Each energy had a search for lower electronic states. rev-vdW-DF2's also tested for a magnet, and the other methods have spin only where it found one. Wavenumbers are with the slab held still, so by the reduced mass the stretch of a bond to one of its atoms is too low, by up to about half where that atom is much the lighter. Reactants and products are each at their lowest found, and apart, from runs that aren't among those timed here. For a metal complex that any cycle doses, a whole silane, H2, O2, O3 and N2O, that is only among the forms in which it lands from the gas. Free molecules and solids were relaxed in rev-vdW-DF2 too, in cells and meshes of their own, and each method has one cutoff for them and the slab. Atoms count as bonded within 1.22 times the sum of their covalent radii plus 0.1 Å, and hollows of different stacking aren't told apart.", "search": "The learned potential PET-MAD began 18 scans and 40 guesses with the bonds half made, and refined the lowest, which it also tried at 24 other places. Another learned potential climbed from 32 copies of the lowest tops. DFT tried 4 of the lowest paths, and a lower one may exist. Moves between sites and conformers are taken to be faster than the step. One calculator jumped between all these structures, which is the likely cause of any warning on its trajectory's energy.", "known_errors": ["Against 15 barriers of small molecules on Ru, Rh, Ir and NiAl, derived from measurements (three are those of functionals that match molecular beams, one of them RPBE), the mean absolute error was 0.41 eV (46% of the mean size) in rev-vdW-DF2, 0.50 (55%) in r²SCAN+rVV10, 0.35 (39%) in optB88-vdW and 0.16 (18%) in RPBE. On average rev-vdW-DF2 put the 7 from the gas 0.56 eV (77%) too low, the 5 splittings on the surface 0.29 eV (31%) too low and the 3 recombinations 0.28 eV (22%) too high. In rev-vdW-DF2, 29 differences between them of over 0.2 eV (0.87 on average) were 58% off, and 86% had the right sign. So rev-vdW-DF2 missed our pass mark (0.2 eV and 25%, with differences under 50% off and 85% right in sign). RPBE met it. Trends between faces are barely tested. No measured case had a halogen, a precursor or a large ligand, or was on Mo or a silicide.", "A random 162 steps were searched again on PET-MAD alone, about three times as hard and from another seed. In rev-vdW-DF2 its top was over 0.1 eV lower (about 14% of a typical barrier) in 24, and that much higher in 11. Only 10 of the lower ones were converged saddles that lead to the products, and those were at most 0.5 eV lower.", "As a test of the program alone, VASP made r²SCAN+rVV10 single points on the same structures for 1099 steps of smaller fragments without spin. Its barriers differed from our DFT code's by a mean 0.004 eV (0.6% of their mean size), and by at most 0.03."], "outcome": "The top is a saddle that was converged on DFT's forces, with a negative curvature along its mode. DFT relaxations from its two sides gave the structures before and after it. Those could stop at 0.05 eV/Å, so either may be a shelf and no true minimum.", "top_above_the_reactants_eV": {"rev-vdW-DF2": 0.46, "r²SCAN+rVV10": 0.39, "optB88-vdW": 0.55, "RPBE": 0.6, "range": "0.21 eV, 42% of their mean size (0.16 eV without RPBE)"}, "top_above_the_free_molecule_eV": {"rev-vdW-DF2": 0.23, "r²SCAN+rVV10": 0.16, "optB88-vdW": 0.28, "RPBE": 0.7, "range": "0.54 eV, 158% of their mean size (0.12 eV without RPBE)", "signs": "agree"}, "reaction_energy_eV": {"rev-vdW-DF2": -1.08, "r²SCAN+rVV10": -1.25, "optB88-vdW": -1.06, "RPBE": -1.09, "range": "0.19 eV, 17% of their mean size (0.19 eV without RPBE)", "signs": "agree"}, "rates": {"about": "By transition-state theory, at kT/h over the highest in free energy of the top and the two sides, with no tunnelling, diffusion or count of equivalent paths. Where two fragments meet, a constant is per site, and is to be multiplied by both coverages. The adsorbate's atoms vibrate harmonically on a rigid slab, with imaginary modes and those under 50 cm⁻¹ raised to that, which understates the entropy of what is loosely bound.", "°C": [200, 300, 400], "forward": {"rev-vdW-DF2_zero_point_change_to_the_top_eV": -0.04, "rev-vdW-DF2_prefactor_over_the_top_at_300_°C_per_s": "8.2e+10", "log10_rate_constant_per_s": {"rev-vdW-DF2": [6.4, 7.2, 7.7], "r²SCAN+rVV10": [7.2, 7.8, 8.3], "optB88-vdW": [5.5, 6.4, 7.0], "RPBE": [5.0, 6.0, 6.7], "range": [2.2, 1.8, 1.6], "range_without_RPBE": [1.7, 1.4, 1.3]}}, "backward": {"rev-vdW-DF2_zero_point_change_to_the_top_eV": -0.03, "rev-vdW-DF2_prefactor_over_the_top_at_300_°C_per_s": "1.9e+12", "log10_rate_constant_per_s": {"rev-vdW-DF2": [-3.8, -1.0, 1.0], "r²SCAN+rVV10": [-4.9, -1.9, 0.3], "optB88-vdW": [-4.6, -1.6, 0.4], "RPBE": [-5.3, -2.3, -0.1], "range": [1.5, 1.3, 1.1], "range_without_RPBE": [1.1, 0.9, 0.7]}}, "from_the_gas": {"about": "Of an ideal gas that is trapped at every collision, and then either leaves or takes this step, on 15 sites a nm².", "collisions_per_site_and_s_at_10_Pa": [14000.0, 13000.0, 12000.0], "log10_chance_per_collision": {"rev-vdW-DF2": [-5.1, -4.5, -4.1], "r²SCAN+rVV10": [-4.3, -3.9, -3.6], "optB88-vdW": [-5.5, -4.9, -4.4], "RPBE": [-10.1, -8.7, -7.6], "range": [5.8, 4.8, 4.0], "range_without_RPBE": [1.2, 1.0, 0.8]}}}, "in_rev-vdW-DF2": {"apart": {"SiH4*": "no bond to the slab", "H*": "H to 1 Si", "SiH3*": "Si to 1 Si"}, "along_the_path": {"before": {"eV_against_the_top_on_the_structures_mesh": -0.47, "parting_Si1–H3_Å": 1.5, "bonded": "no bond to the slab"}, "top": {"eV_against_the_top_on_the_structures_mesh": 0.0, "parting_Si1–H3_Å": 1.83, "bonded": "Si to 1 Si; H to 1 Si"}, "after": {"eV_against_the_top_on_the_structures_mesh": -0.28, "parting_Si1–H3_Å": 3.01, "bonded": "Si to 1 Si; H to 1 Si"}}, "at_the_top": {"bonds_to_the_slab_Å": {"Si1–Si(s)": [2.49], "H3–Si(s)": [1.61]}, "own_bonds_Å": {"Si1–H2": 1.49, "Si1–H3": 1.83, "Si1–H4": 1.5, "Si1–H5": 1.5}, "bader_charge_e": -0.35, "bader_charges_e": {"Si1": 2.27, "H2": -0.65, "H3": -0.7, "H4": -0.64, "H5": -0.63}, "work_function_eV": {"clean": 4.58, "with_it": 4.42}, "largest_move_of_a_slab_atom_Å": 0.09, "wavenumbers_cm-1": "117i 53 108 229 341 441 638 748 828 870 911 1571 2040 2134 2150", "structure_Å": "Si1 0.00 0.00 2.12; H2 -0.09 1.22 2.97; H3 -1.73 0.33 1.62; H4 -0.46 -1.20 2.88; H5 1.43 -0.16 1.67; Si(s) -1.33 0.45 0.06"}}, "notes": ["SiH4* is taken as it lands from the gas, with no full bond from its Si to the slab. A form with one may be much lower, and may be the one in which it lands on another face.", "In RPBE the reactant lies above the free molecule at this structure, so that method's rates here mean little."], "run_times": ["a search for a fragment's poses with the learned potential PET-MAD (89 atoms): 135 s on 16 vCPUs (AMD EPYC).", "a search for a step's saddles with the learned potential PET-MAD (89 atoms): 824 s on 16 vCPUs (AMD EPYC).", "rev-vdW-DF2 search for a saddle and its ends in our DFT code, with the learned potential PET-MAD choosing the steps, 2 runs (89 atoms): 360 to 615 s each on 16 vCPUs (AMD EPYC).", "rev-vdW-DF2 relaxation of a slab in our DFT code (84 atoms): 23 s on 16 vCPUs (AMD EPYC).", "rev-vdW-DF2 single point on a slab in our DFT code, with a search for lower electronic states, 3 runs (84 to 89 atoms): 16 to 186 s each on 16 vCPUs (AMD EPYC).", "r²SCAN+rVV10 single point on a slab in our DFT code, with a search for lower electronic states, 2 runs (84 to 89 atoms): 87 to 92 s each on 16 vCPUs (AMD EPYC).", "optB88-vdW single point on a slab in our DFT code, with a search for lower electronic states, 2 runs (84 to 89 atoms): 29 to 30 s each on 16 vCPUs (AMD EPYC).", "RPBE single point on a slab in our DFT code, with a search for lower electronic states, 2 runs (84 to 89 atoms): 31 to 41 s each on 16 vCPUs (AMD EPYC).", "searches for saddles and their ends with a learned potential, and not DFT (89 atoms): 19 s on one shared H100.", "rev-vdW-DF2 force constants of an adsorbate by finite differences in our DFT code (89 atoms): 231 s on 16 vCPUs (AMD EPYC)."]}